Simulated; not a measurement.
{"formula": "YNi5P3", "space_group": "Cmcm", "property": "electric field gradients and quadrupole couplings", "method": {"name": "r²SCAN", "program": "our DFT code", "known_error": "In our tests on 74 crystals, 83 quadrupole couplings of various elements lay typically 10% from the measured ones, and within 25% four times in five, though small ones can be far off."}, "notes": ["The gradients are for atoms at rest. Vzz is the tensor's principal value of largest size. A coupling is the size of eQVzz/h, for the isotope's tabulated quadrupole moment Q (Stone, IAEA, INDC(NDS)-0833, 2021). A site's number counts its element's sites in the structure's order."], "caution": "Some of these results are doubtful; see the notes after them.", "values": {"sites": {"Y": {"Vzz_1e21_V_per_m2": 0.95, "asymmetry": 0.37}, "Ni1": {"Vzz_1e21_V_per_m2": -3.13, "asymmetry": 0.84, "Vzz_axis": "at 77° to its shortest bond (to P)", "isotope": "61Ni", "quadrupole_coupling_size_MHz": 12.3, "highest_NQR_line_MHz": 6.82}, "Ni2": {"Vzz_1e21_V_per_m2": -1.87, "asymmetry": 0.79, "Vzz_axis": "along a", "isotope": "61Ni", "quadrupole_coupling_size_MHz": 7.33, "highest_NQR_line_MHz": 4.03}, "Ni3": {"Vzz_1e21_V_per_m2": -1.11, "asymmetry": 0.14, "Vzz_axis": "towards a neighbouring P", "isotope": "61Ni", "quadrupole_coupling_size_MHz": 4.36, "highest_NQR_line_MHz": 2.19}, "P1": {"Vzz_1e21_V_per_m2": 2.07, "asymmetry": 0.14}, "P2": {"Vzz_1e21_V_per_m2": -1.33, "asymmetry": 0.56}}}, "structure": {"cell": {"a": 3.544, "b": 11.535, "c": 11.329}, "sites": [["Y", "4c", 0, 0.16, 0.25], ["Ni", "4a", 0, 0, 0], ["Ni", "8f", 0, 0.2005, 0.5727], ["Ni", "8f", 0, 0.4508, 0.1453], ["P", "4c", 0, 0.8821, 0.25], ["P", "8f", 0, 0.3819, 0.542]], "relaxed_in": "r²SCAN", "starting_structure": "a calculated one from the Alexandria database"}, "ground_state": {"method": "r²SCAN", "program": "our DFT code", "energy_above_hull_meV_per_atom": 23, "magnetic_order": "none"}, "notes_on_the_results": {"notes": ["By Löwdin's projections, Ni1's d orbitals hold 8.89 electrons, and dxy + dx²−y² − (dxz + dyz)/2 − dz² is −0.15, with z along the axis of Vzz; Ni2's d orbitals hold 8.91 electrons, and dxy + dx²−y² − (dxz + dyz)/2 − dz² is −0.15, with z along the axis of Vzz; Ni3's d orbitals hold 8.89 electrons, and dxy + dx²−y² − (dxz + dyz)/2 − dz² is −0.01, with z along the axis of Vzz. These counts move charge from anions to cations, so they compare only between sites with like neighbours, and to about 0.03 electron. A positive imbalance makes Vzz more positive, but uneven p orbitals, which aren't counted, often outweigh it.", "The gradient at Ni1, Ni2 and Ni3 is less sure than the known error says. In our repeats of gradients over 0.3 × 10²¹ V/m² that passed our other checks, our DFT code's and VASP's sizes differed by over a quarter at 17 of 48 sites of Ni and 12 of 44 of Ir, against 4% of all others.", "At Y, P1 and P2, a coarser mesh of k-points may change the gradient by up to a quarter, or by 0.04 × 10²¹ V/m² where it is small.", "Where the asymmetry is near 1, Vzz's sign and axis say little."]}, "run_times": {"this_property": ["Our DFT code, r²SCAN single point with electric field gradients, 2 runs (18 atoms): 14 s (450 k-points) and 38 s (768 k-points) on 16 vCPUs.", "Our DFT code, r²SCAN single point (18 atoms, 450 k-points): 30 s on 16 vCPUs (AMD EPYC).", "Together these used 22 vCPU-minutes."]}}